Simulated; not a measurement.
{"material": "Cr(110) on Pb-ended PbTiO₃(100) (tetragonal perovskite structure)", "family": "metal films on oxides and halides", "design": {"metal": "Cr(110)", "substrate": "PbTiO3(100):Pb"}, "interface": "Cr(110) on Pb-ended PbTiO₃(100) (tetragonal perovskite structure)", "metal_structure": "bcc", "model": "A clean film on a clean face, at 0 K. It is strained to a common cell with at least six of its atoms to a layer, and never to a smaller one or a multiple of that, even where the two lattices match, so it usually meets the face at many different sites. The work of adhesion is the work to part them, or twice the metal's surface energy if that is less. The contact angle follows from it by the Young–Dupré equation.", "method": "r²SCAN+rVV10 with PAW at 450 eV, in our DFT code. The learned potential PET-MAD searched for the face's reconstruction and the film's placing, and DFT relaxed the lowest that it found, with the ceramic's lower half held and the film's outer layers rigid. There is no dipole correction. Each material's crystal and surface energy, and an insulator's band edges, were calculated once beforehand, and aren't among this design's timed runs.", "check_against_measurements": {"summary": "The work of adhesion was compared with published wetting, mostly read at second hand (Harding 1970, Ogino 1973, Li 1992, Gladkikh 2015, and others). Nearly all is of liquid drops, whose works were divided by 0.78, the median ratio of the liquids' measured tensions to the calculated surface energies. On 46 pairs, changes were 0.73 J/m² off, against 0.84 for predicting none, but changes of substrate alone were no better than predicting none, and Fe, Co and Ni on silica came out about 1 J/m² too low. So the least change is supported only for a change of metal. A single contact angle, fitted to all pairs, does better, at 0.60. Pairs that reacted in the laboratory were left out, though some are allowed here, such as Ti on MgO. The angle was not scored, and the height and the barrier are unchecked. Three pairs that were found later, on Y₂O₃ and BaTiO₃, were missed by 0.4 to 0.6 J/m², and leave those figures nearly as they are. Only 16 of the listed crystals were compared, so the rest are unchecked, as are films of Sb, Bi and compounds.", "properties": {"work of adhesion": {"bar": "missed, with an error in a change of 0.73 J/m² where at most 0.45 was allowed, and 73% of signs right where 80% were needed", "least_change_taken_as_resolved": "0.8 J/m²"}}, "failed": {"a work of adhesion's change between two substrates": "an error in a change of 0.68 J/m², against a bar of 0.45 and 0.60 for predicting no change"}}, "warnings": ["This face's ending names its highest atoms, or an ionic crystal's highest cation, which needn't make up its whole outer plane.", "A barrier below about 1 eV may be no barrier at all, since r²SCAN's Fermi level stops near its own conduction edge, which lies up to 0.8 eV below HSE06's.", "This method makes chromium far too magnetic, with 2.4 to 2.8 μB inside test films and a lattice constant of 2.945 Å in our DFT code, and 2.7 μB and 2.950 Å for the crystal in VASP, against a measured 0.62 μB and 2.884 Å (as quoted by Harris-Lee et al. 2021, arXiv:2103.02532). Held nonmagnetic, in cells of other strains, its surface energy was a quarter higher, and its work to part about 0.1 J/m² higher on three oxides and 1.0 higher on one nitride. So its values needn't be real chromium's.", "The pair was screened for reactions by a potential with no spin, which can miss this metal's.", "There is no Hubbard U, and no spin unless the metal is a magnet, so electrons that pass to the oxide's cations are poorly described.", "There is no spin–orbit coupling, which weakens the bonds of metallic bismuth, and lowers the conduction edge of a compound of lead or bismuth."], "caution": "Some of these results are doubtful; see the notes after them.", "work_of_adhesion_J_per_m2": 1.31, "work_to_part_J_per_m2": 1.31, "work_to_part_before_sides_relax_J_per_m2": 3.14, "work_to_part_by_PET_MAD_J_per_m2": 1.12, "contact_angle_degrees": 126, "metal_surface_energy_J_per_m2": 3.13, "ceramic_surface_energy_mean_of_both_faces_J_per_m2": 1.07, "first_layer_above_highest_ceramic_atom_angstrom": 1.24, "first_layer_to_nearest_ceramic_atom": {"Cr–Ti": {"least_angstrom": 3.9, "mean_angstrom": 4.53}, "Cr–O": {"least_angstrom": 1.95, "mean_angstrom": 2.4}, "Cr–Pb": {"least_angstrom": 2.66, "mean_angstrom": 2.95}}, "in_the_top_angstrom_of_a_cell_of_the_bare_face": "1 Pb and 1 O", "area_angstrom2": 49.0, "film_principal_strains": [0.052, -0.0508], "angle_as_laid_between_film_shortest_in_plane_bond_and_face_shortest_repeat_degrees": 12.3, "k_mesh": [5, 3, 1], "electron_barrier_with_HSE06_edges_eV": 0.49, "ceramic_HSE06_gap_on_its_mesh_eV": 2.93, "barrier_range_over_the_middle_atoms_eV": 0.9, "barrier_definition": "The bulk's HSE06 conduction edge, lined up on the electrostatic potential at the slab's middle atoms, less the slab's r²SCAN+rVV10 Fermi level. The range is the span of those atoms' line-ups. That span is between single sites of a thin, relaxed slab, and isn't the mean's error. In 173 test designs the innermost atoms alone moved the mean by at most about 0.25 eV.", "bulk_HSE06_and_r2SCAN_edges_seconds_on_16_CPUs": 9, "crystals": ["PbTiO₃ is indexed in P4mm, with a = 3.874 Å, c = 4.215 Å, as DFT relaxed it. It started from the Crystallography Open Database's entry 2107521, which PET-MAD relaxed first."], "structure_relaxed_by_PET_MAD": {"cell_angstrom": [[3.874, 4.215, 0.0], [-7.749, 4.215, 0.0], [0.0, 0.0, 28.999]], "elements": ["Ti", "Ti", "Ti", "O", "O", "O", "O", "O", "O", "Pb", "Pb", "Pb", "O", "O", "O", "Ti", "Ti", "Ti", "O", "O", "O", "O", "O", "O", "Pb", "Pb", "Pb", "O", "O", "O", "Ti", "Ti", "Ti", "O", "O", "O", "O", "O", "O", "Pb", "Pb", "Pb", "O", "O", "O", "Cr", "Cr", "Cr", "Cr", "Cr", "Cr", "Cr", "Cr", "Cr", "Cr", "Cr", "Cr", "Cr", "Cr", "Cr", "Cr", "Cr", "Cr", "Cr", "Cr", "Cr", "Cr", "Cr", "Cr", "Cr", "Cr", "Cr", "Cr", "Cr", "Cr", "Cr", "Cr"], "positions_angstrom": [[-1.937, 6.157, 5.698], [-5.812, 6.157, 5.698], [-1.937, 1.942, 5.698], [-5.812, 3.693, 5.649], [1.937, 3.693, 5.649], [-1.938, 3.693, 5.649], [-3.875, 5.837, 5.5], [-0.0, 1.622, 5.5], [-0.0, 5.837, 5.5], [-3.874, 4.158, 7.38], [-3.874, 8.373, 7.38], [-0.0, 4.158, 7.38], [-1.938, 5.849, 7.504], [-5.812, 5.849, 7.504], [-1.938, 1.634, 7.504], [-1.937, 6.181, 9.474], [-5.812, 6.181, 9.474], [-1.937, 1.966, 9.474], [-5.812, 3.73, 9.474], [1.937, 3.73, 9.474], [-1.937, 3.73, 9.474], [-3.874, 5.821, 9.474], [0.0, 1.606, 9.474], [0.0, 5.821, 9.474], [-3.939, 4.288, 11.438], [0.15, -0.02, 11.372], [-0.067, 4.164, 11.273], [-1.928, 5.782, 11.421], [-5.848, 5.838, 11.449], [-1.902, 1.667, 11.396], [-1.904, 6.106, 13.397], [-5.824, 6.301, 13.507], [-1.93, 1.826, 13.191], [-5.806, 3.672, 13.327], [1.969, 3.864, 13.323], [-1.957, 3.632, 13.45], [-3.92, 5.815, 13.377], [0.011, 1.676, 13.511], [0.04, 5.821, 13.425], [-3.893, 4.06, 15.2], [0.12, -0.372, 15.252], [-0.168, 3.959, 15.22], [-2.003, 5.835, 15.32], [-5.651, 6.303, 15.538], [-1.999, 1.503, 16.438], [-2.54, 8.332, 17.738], [-5.56, 11.484, 17.556], [-0.734, 10.381, 17.513], [-7.395, 9.536, 17.617], [-1.884, 5.696, 17.237], [-4.889, 8.906, 17.697], [-0.136, 7.85, 17.767], [-2.83, 10.867, 17.516], [-1.06, 6.742, 19.508], [-3.985, 9.942, 19.484], [0.87, 8.895, 19.485], [-5.907, 7.808, 19.437], [-3.47, 7.238, 19.472], [-6.395, 10.461, 19.515], [-1.565, 9.415, 19.505], [-4.465, 12.56, 19.455], [-2.522, 8.339, 21.416], [-5.428, 11.5, 21.416], [-0.585, 10.446, 21.416], [-7.365, 9.392, 21.416], [-2.038, 5.704, 21.416], [-4.944, 8.866, 21.416], [-0.101, 7.812, 21.416], [-3.007, 10.973, 21.416], [-1.069, 6.758, 23.498], [-3.975, 9.919, 23.498], [0.868, 8.866, 23.498], [-5.912, 7.812, 23.498], [-3.491, 7.285, 23.499], [-6.397, 10.446, 23.499], [-1.554, 9.392, 23.499], [-4.459, 12.554, 23.499]]}, "structure_relaxed_by_DFT": {"cell_angstrom": [[3.874, 4.215, 0.0], [-7.749, 4.215, 0.0], [0.0, 0.0, 28.999]], "elements": ["Ti", "Ti", "Ti", "O", "O", "O", "O", "O", "O", "Pb", "Pb", "Pb", "O", "O", "O", "Ti", "Ti", "Ti", "O", "O", "O", "O", "O", "O", "Pb", "Pb", "Pb", "O", "O", "O", "Ti", "Ti", "Ti", "O", "O", "O", "O", "O", "O", "Pb", "Pb", "Pb", "O", "O", "O", "Cr", "Cr", "Cr", "Cr", "Cr", "Cr", "Cr", "Cr", "Cr", "Cr", "Cr", "Cr", "Cr", "Cr", "Cr", "Cr", "Cr", "Cr", "Cr", "Cr", "Cr", "Cr", "Cr", "Cr", "Cr", "Cr", "Cr", "Cr", "Cr", "Cr", "Cr", "Cr"], "positions_angstrom": [[-1.937, 6.157, 5.698], [-5.812, 6.157, 5.698], [-1.937, 1.942, 5.698], [-5.812, 3.693, 5.649], [1.937, 3.693, 5.649], [-1.938, 3.693, 5.649], [-3.875, 5.837, 5.5], [-0.0, 1.622, 5.5], [-0.0, 5.837, 5.5], [-3.874, 4.158, 7.38], [-3.874, 8.373, 7.38], [0.0, 4.158, 7.38], [-1.938, 5.849, 7.504], [-5.812, 5.849, 7.504], [-1.938, 1.634, 7.504], [-1.937, 6.181, 9.474], [-5.812, 6.181, 9.474], [-1.937, 1.966, 9.474], [-5.812, 3.73, 9.474], [1.937, 3.73, 9.474], [-1.937, 3.73, 9.474], [-3.874, 5.821, 9.474], [0.0, 1.606, 9.474], [0.0, 5.821, 9.474], [-3.934, 4.277, 11.426], [0.133, -0.028, 11.365], [-0.058, 4.163, 11.289], [-1.924, 5.797, 11.397], [-5.873, 5.868, 11.437], [-1.882, 1.656, 11.389], [-1.925, 6.15, 13.374], [-5.795, 6.29, 13.499], [-1.929, 1.834, 13.185], [-5.81, 3.73, 13.299], [1.958, 3.881, 13.34], [-1.941, 3.649, 13.406], [-3.921, 5.88, 13.298], [0.005, 1.715, 13.539], [0.042, 5.858, 13.382], [-3.859, 4.046, 15.193], [0.114, -0.284, 15.191], [-0.142, 4.011, 15.101], [-2.023, 5.848, 15.234], [-5.662, 6.252, 15.503], [-1.941, 1.338, 16.339], [-2.507, 8.228, 17.747], [-5.479, 11.364, 17.507], [-0.609, 10.306, 17.484], [-7.321, 9.425, 17.637], [-1.984, 5.652, 17.241], [-4.876, 8.762, 17.718], [-0.103, 7.761, 17.808], [-2.96, 10.88, 17.493], [-1.061, 6.656, 19.725], [-3.962, 9.858, 19.701], [0.901, 8.814, 19.688], [-5.902, 7.73, 19.694], [-3.476, 7.186, 19.7], [-6.38, 10.372, 19.739], [-1.54, 9.332, 19.73], [-4.451, 12.476, 19.658], [-2.506, 8.264, 21.798], [-5.412, 11.426, 21.798], [-0.569, 10.372, 21.798], [-7.349, 9.318, 21.798], [-2.022, 5.63, 21.798], [-4.928, 8.791, 21.798], [-0.085, 7.738, 21.798], [-2.991, 10.899, 21.798], [-1.053, 6.684, 23.88], [-3.959, 9.845, 23.88], [0.884, 8.791, 23.88], [-5.896, 7.738, 23.88], [-3.475, 7.211, 23.88], [-6.381, 10.372, 23.88], [-1.538, 9.318, 23.88], [-4.443, 12.48, 23.88]]}, "notes_on_the_results": {"warnings": ["This interface has reacted: the film has pulled 1 O out of place, breaking each one's shortest bond to the ceramic. So these works are not those of an intact interface.", "The ceramic's highest atom, from which the height is taken, is one O that stands 1.12 Å higher than the top of the bare face. It needn't have risen alone."]}, "run_times": ["search of a film's placings with PET-MAD (77 atoms): 84 s on 16 vCPUs (AMD EPYC).", "r²SCAN+rVV10 relaxation of a slab in our DFT code, 7 runs (32 to 77 atoms): 70 to 1,548 s each on 16 vCPUs (AMD EPYC, Intel Xeon).", "r²SCAN+rVV10 levels of a slab in our DFT code (77 atoms): 144 s on 16 vCPUs (AMD EPYC)."]}